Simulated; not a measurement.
{"material": "amorphous SiO₂/largely crystalline HfO₂ with an oxide layer of 75% V and 25% Nb", "family": "dipole layers between amorphous silica and largely crystalline hafnia", "design": {"dopant": "V", "codopant": "Nb", "share": 25}, "added_cations_1e14_per_cm2": {"Nb": 1.81, "V": 5.44}, "method": "Learned potentials made this structure. NEP89 quenched the two films, and PET-MAD relaxed them, and then, with every mass set to 25 u, melted the middle of the stack at 5000 K, held it at 3200 K for 4.5 ps, cooled it to 1400 K in 9 ps and then to 100 K, and relaxed it. r²SCAN at 500 eV (PAW, Γ point, dipole correction) then relaxed it for up to 12 steps, towards 0.12 eV/Å. Atoms tagged 0 stayed where the potentials put them, and those tagged 2 moved as one body. The undoped stacks' and crystalline oxides' values were calculated beforehand in the DFT code, with the same PAW files. A threshold shift is the vacuum step of a blank, which is the same stack with a layer of HfO₂, less this stack's.", "check_against_measurements": "This method missed its check: for six elements, differences between mean shifts were 0.32 V off, where 0.25 was allowed and predicting no change gives 0.44. That supports a large change's direction, and not its size. The other quantities are unchecked. No measured shift was compared for Nb. No measured shift was compared for V.", "limits": "There is no silicon channel, gate metal or fixed charge, and the layer was put at the interface by hand. The potentials have no explicit long-range electrostatics. PET-MAD's energies favour large dipoles more than r²SCAN's do, so it probably exaggerates differences between layers. The slab's free faces can set its gap. The melt's height is fixed by an assumed volume for each oxide, which the added thickness mostly repeats.", "note": "This is one small glass. Its step scatters from glass to glass by 0.6 to 1.2 V, depending on the layer, so only the mean of many is a prediction. A state's shares are as the DFT code divides it among the atoms, and another division would give other shares.", "zero_of_the_shifts": "The blank only adds HfO₂ to HfO₂, which should shift nothing, yet its vacuum step lies 0.26 ± 0.05 V from that of the stack with no layer, for an unknown cause. So the zero of these shifts is unsure by about that much, and those from the blank were mostly more negative than the measured ones.", "threshold_shift_of_all_cells_V": {"mean": -0.271, "standard_error": 0.072, "cells": 125, "mean_from_the_stack_with_no_layer": -0.012}, "r2SCAN": {"vacuum_step_hafnia_less_silica_eV": -2.287, "slab_gap_eV": 2.329, "highest_filled_state_shares": {"O": 0.93, "Si": 0.01, "Hf": 0.01, "V": 0.01, "Nb": 0.05}, "lowest_empty_state_shares": {"O": 0.28, "Si": 0.0, "Hf": 0.03, "V": 0.69, "Nb": 0.0}, "threshold_shift_V": 0.917, "largest_force_left_eV_per_angstrom": 1.142, "dopants": {"Nb": {"effective_coordination_number": 4.79, "oxygen_bond_angstrom": 1.923, "share_of_its_oxygens_on_Si": 0.18, "share_of_its_oxygens_on_Hf": 0.45}, "V": {"effective_coordination_number": 3.81, "oxygen_bond_angstrom": 1.724, "share_of_its_oxygens_on_Si": 0.17, "share_of_its_oxygens_on_Hf": 0.5}}, "Si_O_Si_bridges": 45, "oxygens_on_one_Si": 6, "O_O_bonds": 0}, "structure_from_the_learned_potentials": {"cell_angstrom": [10.5, 10.5, 30.0], "elements": "O O Si O O O O Si Si O O Si O O O Si O O Si Si Si O O Si O O O Si O O Si Si O O O O O Si Si O O O Si Si O O Si O O Si O O O O O O O O O Si O Si Si O O O O Si Si O O Si Hf O O O Hf Hf O O O Hf O Hf O Hf Hf O O Hf Hf O O O O Hf O O O O Hf Hf O Hf Hf O O O O O O O O O Hf Hf Hf Hf O O O O O Hf O O Hf O O O O Hf O O O Hf Hf O O O Hf O O O O O V O V V Nb O O O V V O O O O O O O O O O O O V O O Nb", "tags": "1000101110101100011011011111001100111011010100010001010111100101000010001122121211112122222221222112121221121122111212221221111111121222112212211111111111111111111111111111", "positions_angstrom": [[9.783, 3.167, 10.034], [0.514, 7.755, 8.077], [7.578, 5.099, 6.115], [5.448, 2.96, 7.47], [9.931, 0.743, 11.236], [6.96, 9.418, 5.898], [0.952, 8.042, 11.281], [5.11, 2.843, 11.108], [2.565, 0.589, 9.467], [1.35, 4.02, 5.531], [0.888, 9.415, 13.521], [0.034, 3.964, 6.515], [1.286, 1.56, 9.538], [4.627, 9.97, 12.682], [3.249, 5.728, 5.761], [6.077, 6.374, 8.369], [7.47, 6.648, 5.542], [9.941, 5.899, 9.842], [10.214, 1.609, 9.92], [3.808, 7.034, 6.525], [6.602, 5.4, 11.336], [3.423, 7.363, 18.909], [5.039, 7.69, 5.696], [8.682, 10.369, 11.782], [8.078, 4.842, 11.126], [7.63, 10.153, 10.594], [6.102, 1.739, 10.446], [0.775, 5.533, 13.176], [6.71, 7.757, 7.802], [0.316, 5.029, 7.707], [6.356, 0.252, 9.829], [4.052, 9.448, 11.258], [4.504, 6.445, 7.899], [2.979, 3.756, 7.602], [8.105, 0.702, 13.037], [2.846, 0.007, 10.945], [6.427, 6.308, 12.671], [4.164, 3.02, 8.426], [9.606, 4.606, 10.782], [9.153, 8.898, 12.243], [4.05, 3.232, 5.278], [1.965, 6.284, 9.621], [5.555, 2.891, 5.863], [0.101, 8.324, 12.637], [9.461, 0.794, 8.709], [3.743, 1.508, 8.835], [9.966, 0.881, 7.18], [5.157, 9.692, 10.094], [0.534, 10.145, 6.867], [2.902, 4.169, 6.011], [2.411, 9.718, 8.606], [6.126, 6.153, 9.971], [6.595, 4.036, 5.351], [6.501, 6.075, 17.381], [0.008, 2.388, 6.903], [4.221, 2.088, 12.216], [5.42, 4.648, 15.131], [2.143, 5.966, 12.353], [3.559, 7.903, 11.176], [0.559, 6.25, 8.718], [9.084, 4.483, 5.95], [4.431, 0.951, 13.377], [1.488, 8.949, 7.521], [4.379, 3.66, 9.884], [8.576, 0.774, 6.37], [6.12, 1.372, 5.688], [6.996, 5.216, 7.651], [7.029, 0.372, 6.624], [2.198, 7.01, 11.081], [2.605, 8.134, 6.635], [6.599, 0.377, 8.249], [6.583, 7.89, 6.178], [9.545, 10.252, 17.095], [5.505, 9.31, 20.92], [6.497, 5.692, 24.714], [1.578, 0.444, 22.907], [4.163, 3.915, 20.573], [2.689, 9.191, 23.189], [7.974, 0.638, 18.97], [9.355, 3.942, 22.709], [2.568, 0.409, 19.162], [1.5, 2.184, 18.96], [8.628, 6.806, 18.816], [9.354, 3.905, 20.64], [4.055, 2.194, 24.678], [1.94, 5.892, 19.197], [0.103, 0.441, 24.295], [4.108, 0.445, 22.714], [9.304, 2.194, 24.669], [2.692, 2.194, 23.198], [7.939, 5.691, 23.186], [9.302, 5.697, 24.665], [6.499, 9.187, 24.714], [2.93, 2.169, 21.032], [1.246, 2.192, 24.722], [5.354, 0.438, 24.298], [4.106, 3.941, 22.714], [0.148, 5.321, 20.1], [0.469, 9.91, 20.762], [6.824, 3.94, 22.907], [4.466, 7.499, 20.679], [5.352, 7.439, 24.292], [1.018, 7.551, 20.082], [5.353, 3.94, 24.299], [7.941, 2.191, 23.191], [5.406, 2.232, 20.594], [1.291, 5.977, 17.263], [1.575, 3.942, 22.908], [5.484, 5.644, 20.8], [8.401, 9.121, 20.712], [9.353, 7.441, 22.702], [6.825, 0.44, 22.904], [8.234, 5.714, 21.076], [7.996, 3.828, 19.146], [6.572, 2.232, 18.887], [0.1, 3.942, 24.297], [6.8, 9.431, 19.298], [2.689, 5.694, 23.192], [1.245, 5.694, 24.716], [9.357, 0.446, 22.707], [0.616, 0.402, 16.097], [4.103, 7.439, 22.708], [6.498, 2.188, 24.718], [4.186, 0.482, 20.55], [8.193, 2.173, 21.115], [0.233, 2.426, 20.504], [9.399, 0.694, 20.44], [2.59, 3.94, 19.202], [5.373, 4.071, 18.836], [3.002, 9.132, 20.984], [5.444, 0.386, 18.875], [0.1, 7.441, 24.289], [0.722, 9.146, 18.218], [1.572, 7.442, 22.897], [4.055, 9.19, 24.664], [7.939, 9.191, 23.184], [6.885, 5.562, 19.316], [0.438, 1.912, 13.633], [6.823, 7.441, 22.896], [1.247, 9.189, 24.714], [9.58, 7.246, 20.514], [9.304, 9.192, 24.659], [4.053, 5.694, 24.669], [8.298, 0.758, 15.936], [7.866, 4.448, 14.076], [3.696, 2.968, 16.583], [6.726, 5.513, 14.258], [10.353, 0.983, 18.591], [4.823, 6.914, 17.547], [0.469, 4.794, 16.389], [8.426, 7.198, 16.731], [9.383, 5.396, 16.555], [3.942, 5.492, 17.187], [7.771, 8.893, 17.582], [1.544, 9.328, 19.632], [7.243, 0.436, 14.555], [9.721, 8.33, 16.172], [2.978, 5.751, 21.039], [10.484, 4.578, 12.137], [7.486, 6.841, 15.16], [5.717, 1.321, 14.29], [10.436, 6.912, 13.424], [0.967, 4.846, 14.657], [6.251, 2.697, 17.003], [5.81, 4.076, 11.831], [5.908, 7.557, 19.163], [6.896, 9.408, 14.618], [4.712, 7.974, 16.391], [4.972, 3.903, 16.712], [3.134, 0.924, 14.313], [0.711, 3.365, 17.329], [1.26, 0.599, 14.354]]}, "structure_after_r2SCAN": {"cell_angstrom": [10.5, 10.5, 30.0], "elements": "O O Si O O O O Si Si O O Si O O O Si O O Si Si Si O O Si O O O Si O O Si Si O O O O O Si Si O O O Si Si O O Si O O Si O O O O O O O O O Si O Si Si O O O O Si Si O O Si Hf O O O Hf Hf O O O Hf O Hf O Hf Hf O O Hf Hf O O O O Hf O O O O Hf Hf O Hf Hf O O O O O O O O O Hf Hf Hf Hf O O O O O Hf O O Hf O O O O Hf O O O Hf Hf O O O Hf O O O O O V O V V Nb O O O V V O O O O O O O O O O O O V O O Nb", "tags": "1000101110101100011011011111001100111011010100010001010111100101000010001122121211112122222221222112121221121122111212221221111111121222112212211111111111111111111111111111", "positions_angstrom": [[9.95, 3.215, 10.016], [0.514, 7.755, 8.077], [7.578, 5.099, 6.115], [5.448, 2.96, 7.47], [9.84, 0.84, 11.245], [6.96, 9.418, 5.898], [1.034, 8.159, 11.25], [5.124, 2.904, 11.114], [2.584, 0.574, 9.472], [1.35, 4.02, 5.531], [0.805, 9.753, 13.383], [0.034, 3.964, 6.515], [1.292, 1.507, 9.547], [4.7, 9.987, 12.666], [3.249, 5.728, 5.761], [6.077, 6.374, 8.369], [7.47, 6.648, 5.542], [9.929, 5.942, 9.838], [10.231, 1.629, 9.905], [3.808, 7.034, 6.525], [6.673, 5.377, 11.255], [3.415, 8.194, 18.627], [5.039, 7.69, 5.696], [8.652, 10.38, 11.753], [8.028, 4.623, 10.896], [7.572, 10.178, 10.61], [6.107, 1.787, 10.448], [0.721, 5.709, 13.153], [6.71, 7.757, 7.802], [0.316, 5.029, 7.707], [6.331, 0.299, 9.815], [4.084, 9.455, 11.25], [4.504, 6.445, 7.899], [2.979, 3.756, 7.602], [8.096, 0.61, 13.095], [2.872, 0.008, 10.963], [6.79, 6.431, 12.47], [4.164, 3.02, 8.426], [9.607, 4.626, 10.744], [9.176, 8.914, 12.13], [4.05, 3.232, 5.278], [1.967, 6.307, 9.618], [5.555, 2.891, 5.863], [0.164, 8.515, 12.573], [9.461, 0.794, 8.709], [3.743, 1.508, 8.835], [9.966, 0.881, 7.18], [5.141, 9.729, 10.063], [0.534, 10.145, 6.867], [2.902, 4.169, 6.011], [2.411, 9.718, 8.606], [6.112, 6.159, 9.956], [6.595, 4.036, 5.351], [6.555, 7.323, 17.14], [0.008, 2.388, 6.903], [4.261, 2.117, 12.23], [5.645, 5.337, 14.948], [2.106, 6.014, 12.322], [3.61, 7.904, 11.187], [0.559, 6.25, 8.718], [9.084, 4.483, 5.95], [4.454, 0.959, 13.353], [1.488, 8.949, 7.521], [4.375, 3.675, 9.882], [8.576, 0.774, 6.37], [6.12, 1.372, 5.688], [6.996, 5.216, 7.651], [7.029, 0.372, 6.624], [2.218, 7.055, 11.057], [2.605, 8.134, 6.635], [6.599, 0.377, 8.249], [6.583, 7.89, 6.178], [9.686, 11.123, 16.933], [5.296, 10.411, 20.693], [6.314, 6.823, 24.477], [1.396, 1.575, 22.671], [4.114, 5.107, 20.346], [2.506, 10.322, 22.953], [8.008, 1.785, 18.786], [9.172, 5.074, 22.472], [2.56, 1.524, 18.94], [1.515, 3.285, 18.982], [8.627, 7.889, 18.638], [9.245, 5.05, 20.425], [3.872, 3.325, 24.441], [1.796, 6.955, 18.965], [-0.08, 1.572, 24.058], [3.926, 1.576, 22.477], [9.121, 3.325, 24.432], [2.509, 3.325, 22.962], [7.756, 6.823, 22.949], [9.119, 6.828, 24.428], [6.316, 10.318, 24.478], [2.74, 3.291, 20.804], [1.063, 3.323, 24.485], [5.171, 1.57, 24.062], [3.923, 5.072, 22.478], [0.095, 6.447, 20.042], [0.044, 10.553, 20.582], [6.642, 5.071, 22.67], [4.315, 8.598, 20.426], [5.17, 8.57, 24.055], [0.93, 8.657, 19.607], [5.17, 5.071, 24.063], [7.758, 3.322, 22.955], [5.244, 3.388, 20.414], [1.422, 6.694, 16.983], [1.393, 5.073, 22.672], [5.39, 6.798, 20.612], [8.072, 10.26, 20.654], [9.17, 8.572, 22.466], [6.642, 1.572, 22.668], [8.122, 6.864, 20.857], [7.941, 5.013, 18.92], [6.597, 3.354, 18.836], [-0.082, 5.073, 24.061], [6.746, 10.536, 19.096], [2.506, 6.825, 22.955], [1.062, 6.826, 24.479], [9.174, 1.577, 22.47], [0.454, 1.405, 15.68], [3.92, 8.57, 22.471], [6.315, 3.319, 24.481], [4.115, 1.576, 20.325], [8.006, 3.306, 20.871], [0.034, 3.458, 20.321], [9.302, 1.719, 20.334], [2.584, 5.03, 18.975], [5.339, 5.273, 18.606], [2.762, 10.249, 20.651], [5.443, 1.538, 18.732], [-0.082, 8.572, 24.053], [1.038, 10.126, 17.751], [1.389, 8.573, 22.661], [3.873, 10.321, 24.428], [7.756, 10.322, 22.947], [6.842, 6.754, 19.112], [1.037, 2.258, 12.92], [6.64, 8.572, 22.66], [1.064, 10.32, 24.478], [9.561, 8.469, 20.319], [9.122, 10.324, 24.423], [3.871, 6.826, 24.433], [8.24, 1.487, 15.745], [8.15, 4.742, 14.188], [3.692, 3.976, 16.421], [7.107, 5.927, 14.143], [10.595, 1.59, 18.652], [4.776, 8.014, 17.266], [0.365, 5.554, 16.333], [8.355, 8.207, 16.485], [9.412, 6.372, 16.537], [4.138, 6.608, 16.583], [7.971, 9.986, 17.591], [1.337, 10.564, 19.289], [7.284, 0.652, 14.636], [9.79, 9.257, 16.05], [2.837, 6.869, 20.818], [10.322, 4.791, 12.18], [7.841, 7.329, 14.862], [5.716, 1.348, 14.312], [10.555, 7.166, 13.453], [0.857, 5.104, 14.676], [6.265, 3.683, 16.945], [5.783, 4.163, 11.858], [5.817, 8.691, 18.95], [7.153, 9.636, 15.238], [4.589, 9.278, 16.331], [4.998, 4.864, 16.534], [3.165, 0.898, 14.303], [0.467, 4.238, 17.454], [1.293, 0.982, 14.053]]}, "run_times": ["melt and quench of 2 cells with the learned potential PET-MAD, 64 runs (172 atoms): 3,737 to 7,446 s each on 4 vCPUs (AMD EPYC, Intel Xeon).", "r²SCAN relaxation, 128 runs (172 atoms): 113 to 1,363 s each on 16 vCPUs (AMD EPYC, Intel Xeon).", "HSE06 single point, 4 runs (172 atoms): 660 to 1,230 s each on 16 vCPUs (AMD EPYC, Intel Xeon)."]}